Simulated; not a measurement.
{"material": "monolayer ZrSe₃ on Cu₃Au(111)", "family": "contacts to monolayer semiconductors", "design": {"channel": "ZrSe3", "contact": "Cu3Au", "face": null}, "system": "monolayer ZrSe₃ on Cu₃Au(111)", "channel": "ZrSe₃", "contact": "Cu₃Au", "contact_structure": "L1₂", "contact_face": "(111)", "method": "One unstrained sheet on a slab of the contact, relaxed in r²SCAN+rVV10 by our DFT code, with 0.1 eV of Gaussian smearing, from a structure that the learned potential PET-MAD had chosen and relaxed. The free sheet's HSE06 band edges, with spin–orbit shifts from r²SCAN in VASP, are placed by the electrostatic potential at the sheet's innermost atoms. The values are the cells' weighted mean.", "check_against_measurements": {"summary": "Against published spectra of 18 monolayers on clean conductors (such as those of Bruix et al.), hole barriers were 0.20 eV off (root mean square, and 0.64 at worst), and the change from one channel to another 0.13 eV off, while three monolayer transistors' electron barriers (Xing et al. and Liu et al.) were 0.16 to 0.63 eV under the calculated ones. The change from one contact to another is much less sure: in those spectra it was 0.23 eV off, no better than predicting no change (0.20), and in devices, mostly of thicker flakes that were calculated as one sheet, it was 0.34 eV off against 0.42, a gain that rests on one laboratory's series, with only 5 of 14 large calculated changes measured at half their size or more. One more measured contact gave no result, as its relaxation didn't settle. A later comparison, with one spectrum each of MoSSe, WSSe, PtTe₂, phosphorene, arsenene and PbI₂ (such as that of Sakano et al.), was worse: their hole barriers were 0.38 eV off (0.73 for phosphorene), and a change of channel 0.41 eV, against 0.73 for predicting none. Beyond those, only the dichalcogenides of Mo and W, PtSe₂, InSe and GaSe were compared. The other properties, the metallic compounds and most of the other contacts weren't.", "properties": {"electron barrier": {"bar": "missed, with an error of 0.23 eV in a change of contact in spectra, against 0.20 for predicting no change, though it met the bar in devices and, over all the spectra, for a change of channel", "least_change_taken_as_resolved": "0.45 eV"}, "hole barrier": {"bar": "missed, with an error of 0.23 eV in a change of contact in spectra, against 0.20 for predicting no change, though it met the bar in devices and, over all the spectra, for a change of channel", "least_change_taken_as_resolved": "0.45 eV"}}, "failed": {"a barrier's change between two contacts, against spectra": "an error in a change of 0.23 eV, against a bar of 0.40 and 0.20 for predicting no change, though it beat that against devices"}}, "limits": "This is an ideal, clean and static contact to an undoped sheet, unlike a metal that is evaporated straight onto one. The free sheet's edges are moved rigidly, which leaves out the contact's screening of the gap and the mixing of their states. Barriers read from transistors can be far lower. Only pure Fe, Co and Ni have spin, and no charge density wave is looked for, though a contact's free top layer can relax into one. The sheet can shift one thin slab's work function by up to about 0.3 eV.", "caution": "Some of these results are doubtful; see the notes after them.", "definitions": "The electron barrier is the sheet's conduction edge less the Fermi level, and the hole barrier the Fermi level less its valence edge. The spacing is between the two facing planes of atoms. The work of separation parts the two without letting either relax.", "free_sheet": {"structure": "ZrSe₃ type", "lattice_A": [3.761, 5.448], "ionisation_energy_eV": 5.752, "electron_affinity_eV": 4.528}, "values": {"electron_barrier_eV": 0.218, "hole_barrier_eV": 1.005, "work_function_of_slab_underside_eV": 4.808, "vacuum_level_change_on_adding_sheet_eV": 0.078, "rigid_work_of_separation_J_per_m2": 1.42, "spacing_between_outer_planes_A": 2.4}, "cells": [{"contact_thickness": "5 planes", "contact_strains": [0.0365, 0.0328], "area_A2": 102.46, "weight": 0.5, "values": {"electron_barrier_eV": 0.209, "hole_barrier_eV": 1.015, "work_function_of_slab_underside_eV": 4.804, "vacuum_level_change_on_adding_sheet_eV": 0.072, "rigid_work_of_separation_J_per_m2": 1.407, "spacing_between_outer_planes_A": 2.399}, "largest_force_eV_per_A": 0.023, "structure_from_learned_potential": {"cell_A": [[0.0, 5.448, 0.0], [-18.805, 0.0, 0.0], [0.0, 0.0, 31.097]], "symbols": ["Zr", "Zr", "Se", "Se", "Se", "Se", "Se", "Se", "Zr", "Zr", "Se", "Se", "Se", "Se", "Se", "Se", "Zr", "Zr", "Se", "Se", "Se", "Se", "Se", "Se", "Zr", "Zr", "Se", "Se", "Se", "Se", "Se", "Se", "Zr", "Zr", "Se", "Se", "Se", "Se", "Se", "Se", "Au", "Au", "Au", "Au", "Cu", "Cu", "Cu", "Cu", "Cu", "Cu", "Cu", "Cu", "Cu", "Cu", "Cu", "Cu", "Au", "Au", "Au", "Au", "Cu", "Cu", "Cu", "Cu", "Cu", "Cu", "Cu", "Cu", "Cu", "Cu", "Cu", "Cu", "Au", "Au", "Au", "Au", "Cu", "Cu", "Cu", "Cu", "Cu", "Cu", "Cu", "Cu", "Cu", "Cu", "Cu", "Cu", "Au", "Au", "Au", "Au", "Cu", "Cu", "Cu", "Cu", "Cu", "Cu", "Cu", "Cu", "Cu", "Cu", "Cu", "Cu", "Au", "Au", "Au", "Au", "Cu", "Cu", "Cu", "Cu", "Cu", "Cu", "Cu", "Cu", "Cu", "Cu", "Cu", "Cu"], "positions_A": [[-22.246, 3.349, 22.404], [-20.336, 6.124, 19.441], [-22.159, 4.665, 17.745], [-20.396, 4.545, 24.065], [-22.158, 7.394, 17.815], [-20.379, 7.637, 24.05], [-22.254, 6.064, 21.362], [-20.347, 8.836, 20.456], [-18.483, 3.392, 22.464], [-16.601, 6.206, 19.452], [-18.45, 4.82, 17.964], [-16.594, 4.561, 24.097], [-18.469, 7.56, 17.878], [-16.598, 7.654, 24.071], [-18.481, 6.138, 21.432], [-16.6, 8.885, 20.487], [-14.713, 3.384, 22.455], [-12.873, 6.108, 19.409], [-14.781, 4.854, 17.824], [-12.8, 4.538, 24.05], [-14.74, 7.572, 17.935], [-12.813, 7.63, 24.034], [-14.712, 6.121, 21.418], [-12.864, 8.826, 20.439], [-10.955, 3.347, 22.378], [-9.107, 5.984, 19.323], [-11.075, 4.636, 17.817], [-9.056, 4.511, 23.976], [-10.994, 7.378, 17.772], [-9.062, 7.602, 23.976], [-10.949, 6.064, 21.336], [-9.1, 8.749, 20.366], [-7.197, 3.326, 22.331], [-5.279, 5.992, 19.342], [-7.17, 4.598, 17.823], [-5.349, 4.51, 23.992], [-7.188, 7.325, 17.827], [-5.34, 7.602, 23.986], [-7.195, 6.032, 21.289], [-5.28, 8.754, 20.378], [-14.078, 2.673, 15.408], [-9.384, -0.018, 15.392], [-4.756, 2.707, 15.379], [-0.014, -0.067, 15.419], [-16.482, 4.032, 15.377], [-11.751, 1.355, 15.465], [-7.075, 4.092, 15.442], [-2.411, 1.384, 15.469], [-14.085, -0.051, 15.47], [-9.323, 2.707, 15.377], [-4.614, 5.42, 15.429], [0.054, 2.648, 15.461], [-16.505, 1.469, 15.385], [-11.797, 4.21, 15.434], [-7.102, 1.45, 15.434], [-2.412, 4.191, 15.415], [-15.671, 5.448, 13.363], [-10.97, 2.724, 13.363], [-6.268, 5.448, 13.363], [-1.567, 2.724, 13.363], [-18.022, 1.362, 13.346], [-13.32, 4.086, 13.346], [-8.619, 1.362, 13.346], [-3.918, 4.086, 13.346], [-15.671, 2.724, 13.346], [-10.97, 0.0, 13.346], [-6.268, 2.724, 13.346], [-1.567, 0.0, 13.346], [-18.022, 4.086, 13.346], [-13.32, 1.362, 13.346], [-8.619, 4.086, 13.346], [-3.918, 1.362, 13.346], [-17.238, 2.724, 11.242], [-12.537, 5.448, 11.242], [-7.836, 2.724, 11.242], [-3.134, 5.448, 11.242], [-0.784, 4.086, 11.251], [-14.888, 1.362, 11.251], [-10.186, 4.086, 11.251], [-5.485, 1.362, 11.251], [-17.238, 0.0, 11.251], [-12.537, 2.724, 11.251], [-7.836, 0.0, 11.251], [-3.134, 2.724, 11.251], [-0.784, 1.362, 11.251], [-14.888, 4.086, 11.251], [-10.186, 1.362, 11.251], [-5.485, 4.086, 11.251], [0.0, 0.0, 9.174], [-14.104, 2.724, 9.174], [-9.403, 0.0, 9.174], [-4.701, 2.724, 9.174], [-2.351, 1.362, 9.128], [-16.455, 4.086, 9.128], [-11.753, 1.362, 9.128], [-7.052, 4.086, 9.128], [0.0, 2.724, 9.128], [-14.104, 0.0, 9.128], [-9.403, 2.724, 9.128], [-4.701, 0.0, 9.128], [-2.351, 4.086, 9.128], [-16.455, 1.362, 9.128], [-11.753, 4.086, 9.128], [-7.052, 1.362, 9.128], [-1.567, 2.724, 7.0], [-15.671, 0.0, 7.0], [-10.97, 2.724, 7.0], [-6.268, 0.0, 7.0], [-3.918, 4.086, 7.088], [-18.022, 1.362, 7.088], [-13.32, 4.086, 7.088], [-8.619, 1.362, 7.088], [-1.567, 5.448, 7.088], [-15.671, 2.724, 7.088], [-10.97, 5.448, 7.088], [-6.268, 2.724, 7.088], [-3.918, 1.362, 7.088], [-18.022, 4.086, 7.088], [-13.32, 1.362, 7.088], [-8.619, 4.086, 7.088]]}, "structure_after_dft": {"cell_A": [[0.0, 5.448, 0.0], [-18.805, 0.0, 0.0], [0.0, 0.0, 31.097]], "symbols": ["Zr", "Zr", "Se", "Se", "Se", "Se", "Se", "Se", "Zr", "Zr", "Se", "Se", "Se", "Se", "Se", "Se", "Zr", "Zr", "Se", "Se", "Se", "Se", "Se", "Se", "Zr", "Zr", "Se", "Se", "Se", "Se", "Se", "Se", "Zr", "Zr", "Se", "Se", "Se", "Se", "Se", "Se", "Au", "Au", "Au", "Au", "Cu", "Cu", "Cu", "Cu", "Cu", "Cu", "Cu", "Cu", "Cu", "Cu", "Cu", "Cu", "Au", "Au", "Au", "Au", "Cu", "Cu", "Cu", "Cu", "Cu", "Cu", "Cu", "Cu", "Cu", "Cu", "Cu", "Cu", "Au", "Au", "Au", "Au", "Cu", "Cu", "Cu", "Cu", "Cu", "Cu", "Cu", "Cu", "Cu", "Cu", "Cu", "Cu", "Au", "Au", "Au", "Au", "Cu", "Cu", "Cu", "Cu", "Cu", "Cu", "Cu", "Cu", "Cu", "Cu", "Cu", "Cu", "Au", "Au", "Au", "Au", "Cu", "Cu", "Cu", "Cu", "Cu", "Cu", "Cu", "Cu", "Cu", "Cu", "Cu", "Cu"], "positions_A": [[-22.24, 3.381, 22.308], [-20.33, 6.184, 19.345], [-22.16, 4.742, 17.71], [-20.394, 4.586, 23.964], [-22.198, 7.482, 17.771], [-20.363, 7.677, 23.953], [-22.244, 6.102, 21.296], [-20.347, 8.882, 20.362], [-18.478, 3.44, 22.36], [-16.583, 6.254, 19.386], [-18.428, 4.859, 17.926], [-16.592, 4.607, 24.0], [-18.446, 7.622, 17.84], [-16.597, 7.699, 23.976], [-18.486, 6.18, 21.363], [-16.586, 8.93, 20.412], [-14.702, 3.429, 22.369], [-12.852, 6.153, 19.342], [-14.762, 4.905, 17.818], [-12.787, 4.573, 23.973], [-14.716, 7.636, 17.912], [-12.817, 7.664, 23.957], [-14.695, 6.164, 21.369], [-12.841, 8.866, 20.372], [-10.944, 3.373, 22.309], [-9.095, 6.005, 19.264], [-11.044, 4.666, 17.77], [-9.04, 4.532, 23.905], [-10.969, 7.426, 17.754], [-9.054, 7.624, 23.908], [-10.935, 6.09, 21.296], [-9.091, 8.772, 20.307], [-7.189, 3.345, 22.256], [-5.285, 6.037, 19.274], [-7.167, 4.617, 17.797], [-5.338, 4.534, 23.907], [-7.196, 7.358, 17.793], [-5.319, 7.625, 23.902], [-7.189, 6.058, 21.247], [-5.283, 8.789, 20.305], [-14.097, 2.66, 15.391], [-9.401, -0.039, 15.408], [-4.739, 2.679, 15.375], [0.002, -0.075, 15.397], [-16.483, 4.008, 15.361], [-11.755, 1.357, 15.456], [-7.078, 4.082, 15.42], [-2.383, 1.363, 15.46], [-14.087, -0.066, 15.456], [-9.331, 2.686, 15.381], [-4.635, 5.396, 15.433], [0.064, 2.638, 15.426], [-16.5, 1.443, 15.387], [-11.812, 4.2, 15.405], [-7.111, 1.451, 15.417], [-2.407, 4.192, 15.393], [-15.671, 5.448, 13.381], [-10.97, 2.724, 13.381], [-6.268, 5.448, 13.381], [-1.567, 2.724, 13.381], [-18.022, 1.362, 13.345], [-13.32, 4.086, 13.345], [-8.619, 1.362, 13.345], [-3.918, 4.086, 13.345], [-15.671, 2.724, 13.345], [-10.97, 0.0, 13.345], [-6.268, 2.724, 13.345], [-1.567, 0.0, 13.345], [-18.022, 4.086, 13.345], [-13.32, 1.362, 13.345], [-8.619, 4.086, 13.345], [-3.918, 1.362, 13.345], [-17.238, 2.724, 11.264], [-12.537, 5.448, 11.264], [-7.836, 2.724, 11.264], [-3.134, 5.448, 11.264], [-0.784, 4.086, 11.28], [-14.888, 1.362, 11.28], [-10.186, 4.086, 11.28], [-5.485, 1.362, 11.28], [-17.238, 0.0, 11.28], [-12.537, 2.724, 11.28], [-7.836, 0.0, 11.28], [-3.134, 2.724, 11.28], [-0.784, 1.362, 11.28], [-14.888, 4.086, 11.28], [-10.186, 1.362, 11.28], [-5.485, 4.086, 11.28], [0.0, 0.0, 9.223], [-14.104, 2.724, 9.223], [-9.403, 0.0, 9.223], [-4.701, 2.724, 9.223], [-2.351, 1.362, 9.186], [-16.455, 4.086, 9.186], [-11.753, 1.362, 9.186], [-7.052, 4.086, 9.186], [0.0, 2.724, 9.186], [-14.104, 0.0, 9.186], [-9.403, 2.724, 9.186], [-4.701, 0.0, 9.186], [-2.351, 4.086, 9.186], [-16.455, 1.362, 9.186], [-11.753, 4.086, 9.186], [-7.052, 1.362, 9.186], [-1.567, 2.724, 7.081], [-15.671, 0.0, 7.081], [-10.97, 2.724, 7.081], [-6.268, 0.0, 7.081], [-3.918, 4.086, 7.161], [-18.022, 1.362, 7.161], [-13.32, 4.086, 7.161], [-8.619, 1.362, 7.161], [-1.567, 5.448, 7.161], [-15.671, 2.724, 7.161], [-10.97, 5.448, 7.161], [-6.268, 2.724, 7.161], [-3.918, 1.362, 7.161], [-18.022, 4.086, 7.161], [-13.32, 1.362, 7.161], [-8.619, 4.086, 7.161]]}}, {"contact_thickness": "6 planes", "contact_strains": [0.0365, 0.0328], "area_A2": 102.46, "weight": 0.5, "values": {"electron_barrier_eV": 0.228, "hole_barrier_eV": 0.996, "work_function_of_slab_underside_eV": 4.813, "vacuum_level_change_on_adding_sheet_eV": 0.085, "rigid_work_of_separation_J_per_m2": 1.434, "spacing_between_outer_planes_A": 2.4}, "largest_force_eV_per_A": 0.018, "structure_from_learned_potential": {"cell_A": [[0.0, 5.448, 0.0], [-18.805, 0.0, 0.0], [0.0, 0.0, 33.21]], "symbols": ["Zr", "Zr", "Se", "Se", "Se", "Se", "Se", "Se", "Zr", "Zr", "Se", "Se", "Se", "Se", "Se", "Se", "Zr", "Zr", "Se", "Se", "Se", "Se", "Se", "Se", "Zr", "Zr", "Se", "Se", "Se", "Se", "Se", "Se", "Zr", "Zr", "Se", "Se", "Se", "Se", "Se", "Se", "Au", "Au", "Au", "Au", "Cu", "Cu", "Cu", "Cu", "Cu", "Cu", "Cu", "Cu", "Cu", "Cu", "Cu", "Cu", "Au", "Au", "Au", "Au", "Cu", "Cu", "Cu", "Cu", "Cu", "Cu", "Cu", "Cu", "Cu", "Cu", "Cu", "Cu", "Au", "Au", "Au", "Au", "Cu", "Cu", "Cu", "Cu", "Cu", "Cu", "Cu", "Cu", "Cu", "Cu", "Cu", "Cu", "Au", "Au", "Au", "Au", "Cu", "Cu", "Cu", "Cu", "Cu", "Cu", "Cu", "Cu", "Cu", "Cu", "Cu", "Cu", "Au", "Au", "Au", "Au", "Cu", "Cu", "Cu", "Cu", "Cu", "Cu", "Cu", "Cu", "Cu", "Cu", "Cu", "Cu", "Au", "Au", "Au", "Au", "Cu", "Cu", "Cu", "Cu", "Cu", "Cu", "Cu", "Cu", "Cu", "Cu", "Cu", "Cu"], "positions_A": [[-22.247, 3.348, 24.516], [-20.338, 6.123, 21.553], [-22.16, 4.664, 19.856], [-20.397, 4.544, 26.178], [-22.158, 7.392, 19.926], [-20.381, 7.636, 26.163], [-22.256, 6.063, 23.474], [-20.348, 8.835, 22.568], [-18.484, 3.391, 24.577], [-16.602, 6.205, 21.563], [-18.452, 4.819, 20.075], [-16.596, 4.56, 26.21], [-18.47, 7.559, 19.989], [-16.598, 7.653, 26.184], [-18.482, 6.136, 23.544], [-16.601, 8.883, 22.599], [-14.714, 3.383, 24.567], [-12.874, 6.106, 21.52], [-14.783, 4.852, 19.935], [-12.802, 4.537, 26.162], [-14.741, 7.57, 20.046], [-12.814, 7.629, 26.145], [-14.713, 6.119, 23.529], [-12.866, 8.824, 22.55], [-10.956, 3.346, 24.489], [-9.108, 5.982, 21.433], [-11.076, 4.633, 19.927], [-9.058, 4.509, 26.087], [-10.995, 7.376, 19.883], [-9.064, 7.602, 26.087], [-10.949, 6.062, 23.446], [-9.101, 8.748, 22.476], [-7.198, 3.325, 24.442], [-5.28, 5.99, 21.453], [-7.171, 4.596, 19.933], [-5.35, 4.509, 26.104], [-7.189, 7.322, 19.937], [-5.342, 7.6, 26.098], [-7.197, 6.031, 23.399], [-5.281, 8.753, 22.489], [-14.079, 2.674, 17.519], [-9.385, -0.018, 17.504], [-4.758, 2.708, 17.491], [-0.014, -0.067, 17.53], [-16.482, 4.033, 17.486], [-11.752, 1.357, 17.574], [-7.075, 4.094, 17.551], [-2.411, 1.386, 17.577], [-14.086, -0.05, 17.579], [-9.324, 2.708, 17.485], [-4.615, 5.421, 17.537], [0.053, 2.649, 17.57], [-16.506, 1.469, 17.494], [-11.798, 4.21, 17.543], [-7.103, 1.45, 17.542], [-2.412, 4.191, 17.524], [-15.671, 5.448, 15.469], [-10.97, 2.724, 15.469], [-6.268, 5.448, 15.469], [-1.567, 2.724, 15.469], [-18.022, 1.362, 15.457], [-13.32, 4.086, 15.457], [-8.619, 1.362, 15.457], [-3.918, 4.086, 15.457], [-15.671, 2.724, 15.457], [-10.97, 0.0, 15.457], [-6.268, 2.724, 15.457], [-1.567, 0.0, 15.457], [-18.022, 4.086, 15.457], [-13.32, 1.362, 15.457], [-8.619, 4.086, 15.457], [-3.918, 1.362, 15.457], [-17.238, 2.724, 13.354], [-12.537, 5.448, 13.354], [-7.836, 2.724, 13.354], [-3.134, 5.448, 13.354], [-0.784, 4.086, 13.355], [-14.888, 1.362, 13.355], [-10.186, 4.086, 13.355], [-5.485, 1.362, 13.355], [-17.238, 0.0, 13.355], [-12.537, 2.724, 13.355], [-7.836, 0.0, 13.355], [-3.134, 2.724, 13.355], [-0.784, 1.362, 13.355], [-14.888, 4.086, 13.355], [-10.186, 1.362, 13.355], [-5.485, 4.086, 13.355], [0.0, 0.0, 11.244], [-14.104, 2.724, 11.244], [-9.403, 0.0, 11.244], [-4.701, 2.724, 11.244], [-2.351, 1.362, 11.247], [-16.455, 4.086, 11.247], [-11.753, 1.362, 11.247], [-7.052, 4.086, 11.247], [0.0, 2.724, 11.247], [-14.104, 0.0, 11.247], [-9.403, 2.724, 11.247], [-4.701, 0.0, 11.247], [-2.351, 4.086, 11.247], [-16.455, 1.362, 11.247], [-11.753, 4.086, 11.247], [-7.052, 1.362, 11.247], [-1.567, 2.724, 9.172], [-15.671, 0.0, 9.172], [-10.97, 2.724, 9.172], [-6.268, 0.0, 9.172], [-3.918, 4.086, 9.128], [-18.022, 1.362, 9.128], [-13.32, 4.086, 9.128], [-8.619, 1.362, 9.128], [-1.567, 5.448, 9.128], [-15.671, 2.724, 9.128], [-10.97, 5.448, 9.128], [-6.268, 2.724, 9.128], [-3.918, 1.362, 9.128], [-18.022, 4.086, 9.128], [-13.32, 1.362, 9.128], [-8.619, 4.086, 9.128], [-3.134, 0.0, 7.0], [-17.238, 2.724, 7.0], [-12.537, 0.0, 7.0], [-7.836, 2.724, 7.0], [-5.485, 1.362, 7.087], [-0.784, 4.086, 7.087], [-14.888, 1.362, 7.087], [-10.186, 4.086, 7.087], [-3.134, 2.724, 7.087], [-17.238, 0.0, 7.087], [-12.537, 2.724, 7.087], [-7.836, 0.0, 7.087], [-5.485, 4.086, 7.087], [-0.784, 1.362, 7.087], [-14.888, 4.086, 7.087], [-10.186, 1.362, 7.087]]}, "structure_after_dft": {"cell_A": [[0.0, 5.448, 0.0], [-18.805, 0.0, 0.0], [0.0, 0.0, 33.21]], "symbols": ["Zr", "Zr", "Se", "Se", "Se", "Se", "Se", "Se", "Zr", "Zr", "Se", "Se", "Se", "Se", "Se", "Se", "Zr", "Zr", "Se", "Se", "Se", "Se", "Se", "Se", "Zr", "Zr", "Se", "Se", "Se", "Se", "Se", "Se", "Zr", "Zr", "Se", "Se", "Se", "Se", "Se", "Se", "Au", "Au", "Au", "Au", "Cu", "Cu", "Cu", "Cu", "Cu", "Cu", "Cu", "Cu", "Cu", "Cu", "Cu", "Cu", "Au", "Au", "Au", "Au", "Cu", "Cu", "Cu", "Cu", "Cu", "Cu", "Cu", "Cu", "Cu", "Cu", "Cu", "Cu", "Au", "Au", "Au", "Au", "Cu", "Cu", "Cu", "Cu", "Cu", "Cu", "Cu", "Cu", "Cu", "Cu", "Cu", "Cu", "Au", "Au", "Au", "Au", "Cu", "Cu", "Cu", "Cu", "Cu", "Cu", "Cu", "Cu", "Cu", "Cu", "Cu", "Cu", "Au", "Au", "Au", "Au", "Cu", "Cu", "Cu", "Cu", "Cu", "Cu", "Cu", "Cu", "Cu", "Cu", "Cu", "Cu", "Au", "Au", "Au", "Au", "Cu", "Cu", "Cu", "Cu", "Cu", "Cu", "Cu", "Cu", "Cu", "Cu", "Cu", "Cu"], "positions_A": [[-22.244, 3.37, 24.407], [-20.333, 6.173, 21.445], [-22.164, 4.731, 19.803], [-20.398, 4.578, 26.061], [-22.204, 7.465, 19.865], [-20.368, 7.668, 26.053], [-22.248, 6.092, 23.394], [-20.352, 8.871, 22.461], [-18.482, 3.429, 24.46], [-16.588, 6.242, 21.484], [-18.434, 4.848, 20.023], [-16.599, 4.598, 26.1], [-18.45, 7.608, 19.938], [-16.603, 7.69, 26.079], [-18.49, 6.17, 23.462], [-16.59, 8.918, 22.513], [-14.708, 3.418, 24.472], [-12.858, 6.138, 21.448], [-14.764, 4.892, 19.915], [-12.792, 4.564, 26.074], [-14.719, 7.618, 20.008], [-12.822, 7.654, 26.06], [-14.703, 6.153, 23.47], [-12.848, 8.853, 22.476], [-10.948, 3.362, 24.41], [-9.1, 5.992, 21.363], [-11.052, 4.653, 19.87], [-9.044, 4.523, 26.005], [-10.978, 7.408, 19.857], [-9.058, 7.614, 26.009], [-10.939, 6.079, 23.397], [-9.096, 8.761, 22.408], [-7.193, 3.335, 24.356], [-5.29, 6.024, 21.374], [-7.171, 4.603, 19.894], [-5.342, 4.526, 26.005], [-7.201, 7.341, 19.89], [-5.323, 7.616, 26.002], [-7.193, 6.048, 23.346], [-5.287, 8.778, 22.404], [-14.09, 2.666, 17.491], [-9.4, -0.035, 17.505], [-4.74, 2.682, 17.474], [0.006, -0.077, 17.494], [-16.477, 4.007, 17.455], [-11.745, 1.361, 17.551], [-7.074, 4.084, 17.516], [-2.379, 1.364, 17.552], [-14.09, -0.063, 17.552], [-9.331, 2.695, 17.472], [-4.632, 5.398, 17.526], [0.066, 2.64, 17.523], [-16.496, 1.439, 17.481], [-11.804, 4.192, 17.504], [-7.111, 1.447, 17.511], [-2.405, 4.182, 17.489], [-15.671, 5.448, 15.469], [-10.97, 2.724, 15.469], [-6.268, 5.448, 15.469], [-1.567, 2.724, 15.469], [-18.022, 1.362, 15.442], [-13.32, 4.086, 15.442], [-8.619, 1.362, 15.442], [-3.918, 4.086, 15.442], [-15.671, 2.724, 15.442], [-10.97, 0.0, 15.442], [-6.268, 2.724, 15.442], [-1.567, 0.0, 15.442], [-18.022, 4.086, 15.442], [-13.32, 1.362, 15.442], [-8.619, 4.086, 15.442], [-3.918, 1.362, 15.442], [-17.238, 2.724, 13.368], [-12.537, 5.448, 13.368], [-7.836, 2.724, 13.368], [-3.134, 5.448, 13.368], [-0.784, 4.086, 13.371], [-14.888, 1.362, 13.371], [-10.186, 4.086, 13.371], [-5.485, 1.362, 13.371], [-17.238, 0.0, 13.371], [-12.537, 2.724, 13.371], [-7.836, 0.0, 13.371], [-3.134, 2.724, 13.371], [-0.784, 1.362, 13.371], [-14.888, 4.086, 13.371], [-10.186, 1.362, 13.371], [-5.485, 4.086, 13.371], [0.0, 0.0, 11.286], [-14.104, 2.724, 11.286], [-9.403, 0.0, 11.286], [-4.701, 2.724, 11.286], [-2.351, 1.362, 11.292], [-16.455, 4.086, 11.292], [-11.753, 1.362, 11.292], [-7.052, 4.086, 11.292], [0.0, 2.724, 11.292], [-14.104, 0.0, 11.292], [-9.403, 2.724, 11.292], [-4.701, 0.0, 11.292], [-2.351, 4.086, 11.292], [-16.455, 1.362, 11.292], [-11.753, 4.086, 11.292], [-7.052, 1.362, 11.292], [-1.567, 2.724, 9.237], [-15.671, 0.0, 9.237], [-10.97, 2.724, 9.237], [-6.268, 0.0, 9.237], [-3.918, 4.086, 9.2], [-18.022, 1.362, 9.2], [-13.32, 4.086, 9.2], [-8.619, 1.362, 9.2], [-1.567, 5.448, 9.2], [-15.671, 2.724, 9.2], [-10.97, 5.448, 9.2], [-6.268, 2.724, 9.2], [-3.918, 1.362, 9.2], [-18.022, 4.086, 9.2], [-13.32, 1.362, 9.2], [-8.619, 4.086, 9.2], [-3.134, 0.0, 7.09], [-17.238, 2.724, 7.09], [-12.537, 0.0, 7.09], [-7.836, 2.724, 7.09], [-5.485, 1.362, 7.176], [-0.784, 4.086, 7.176], [-14.888, 1.362, 7.176], [-10.186, 4.086, 7.176], [-3.134, 2.724, 7.176], [-17.238, 0.0, 7.176], [-12.537, 2.724, 7.176], [-7.836, 0.0, 7.176], [-5.485, 4.086, 7.176], [-0.784, 1.362, 7.176], [-14.888, 4.086, 7.176], [-10.186, 1.362, 7.176]]}}], "notes_on_the_results": {"notes": ["in the slab's own method the sheet's conduction edge lies at −0.04 eV from the Fermi level, so with 0.1 eV of smearing electrons enter that band and hold the Fermi level there; the electron barrier uses HSE06's edge with its spin–orbit shift, which lies at +0.26 eV from that one", "a bond in the sheet has changed by over 10%, so the barriers only say where the free sheet's edges would lie"]}, "run_times": ["starting structure from the learned potential PET-MAD, 2 runs (120 to 136 atoms): 166 to 178 s each on 16 vCPUs (AMD EPYC).", "r²SCAN+rVV10 relaxation in our DFT code, 2 runs (120 to 136 atoms): 965 to 1,180 s each on 60 vCPUs (AMD EPYC, Intel Xeon).", "r²SCAN+rVV10 single point in our DFT code, 2 runs (120 to 136 atoms): 215 to 288 s each on 60 vCPUs (AMD EPYC).", "r²SCAN+rVV10 single points on the whole and its two parts in our DFT code, 2 runs (120 to 136 atoms): 908 to 1,016 s each on 60 vCPUs (AMD EPYC, Intel Xeon)."]}